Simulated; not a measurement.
{"material": "AuCu₃ on AlGaN₂(0001)", "family": "contacts to nitride semiconductors", "design": {"semiconductor": "AlGaN2", "face": "(0001)", "contact": "AuCu3"}, "name": "AuCu₃ on AlGaN₂(0001)", "semiconductor": "AlGaN2", "semiconductor_face": "(0001)", "contact": "AuCu3", "contact_structure": "relaxed from COD 9013496", "contact_space_group": "Pm-3m", "spin": "none, so any magnetic order is left out", "terminating_element": null, "segregated_element": null, "method": "Periodic cells of alternating semiconductor and contact, each with two interfaces and its own orientation of the contact, which takes the strain. The learned potential PET-MAD chose each cell's endings and arrangement. Our DFT code then relaxed all but the semiconductor's middle in r²SCAN (with that build's own PAW datasets, at 510 eV). That build's own runs of the bulk crystals set its energies and levels against tables of the crystals' lattices, energies of formation and HSE06 band edges. Those tables and the comparison with measurements were made beforehand, with older builds of our DFT code. A barrier joins r²SCAN's Fermi level to the bulk's HSE06 band edges through the electrostatic potential in that middle, with spin–orbit coupling in the valence edge. It is the named face's, and the interface energy is the mean of that face's and the opposite one's. The interface energy is against the bulk semiconductor and the strained contact, whose strain energy is the learned potential's, at the chemical potentials given, which are in the middle of any range that is left free, and against the pure element for any added atoms. That with no reservoir has each cell at the potentials that favour it least, of those that the two crystals allow with the difference between the two mixed elements held as given. A relaxation has settled once its forces are under 0.12 eV/Å and the next step promises under 0.03 eV, or once they are under 0.35 eV/Å and two steps have gained under 0.03 eV.", "check_against_measurements": {"summary": "This method failed its comparison with measurements on such contacts. Against published electron barriers of 13 contacts on GaN and AlN, it was 1.16 eV off (root mean square), though studies of n-type and p-type layers differ by more than that among themselves. Within one study, the difference between two contacts was 1.00 eV off, which is worse than the 0.42 eV of predicting none. AlGaN₂, BN, most compounds and interface energies are unchecked. That comparison came before the search was made to favour stoichiometric faces, and a rerun of most of its cases was still worse than predicting none. The calculated gaps of GaN and AlN are 3.15 and 5.61 eV, against a measured 3.43 (Liu et al., MRS Proceedings) and 6.02 (Physical Review B 82, 075208, 2010). So these values are this method's, and aren't known to be a real contact's.", "properties": {}}, "notes": ["across this face the ordered alloy is a stack of pure planes, and each face is tried with only three of its four endings, so which parent compound's layer the contact meets, and a surplus of up to a plane, needn't be a preference", "on this polar face the barrier is rough, as the potential's slope in the semiconductor's middle is followed in a straight line to the face", "every interface is clean and at 0 K; the search lets the outer 3 to 4 Å of each crystal mix, which for a reactive metal can take up most or all of the contact, as that may be only 11 Å thick", "the search is short and can miss the lowest arrangement, and the barriers have no image lowering or band bending", "the k-mesh is shifted to leave out the zone's centre, so states at a band's very edge aren't sampled; a negative barrier means that the Fermi level lies in the band, and its size is rough", "VASP supplied the band edges' small steps from the k-mesh to the true extrema, and the spin–orbit shift", "the two mixed elements' chemical potentials differ as the energies of formation of AlN and GaN do, or as nearly as the contact allows", "in choosing the cells, any more or less N than a stoichiometric face has was priced at whichever end of the semiconductor's range of chemical potentials favours it least", "AlGaN₂ is an ordered crystal, which stands for the alloy with equal parts", "the search could add or remove outer atoms, so the element that meets the contact needn't be the one that usually ends this face"], "electron_barrier_eV": 1.71, "hole_barrier_eV": 2.48, "hse06_band_gap_eV": 4.18, "interface_energy_J_per_m2": 1.57, "interface_energy_with_no_reservoir_J_per_m2": 1.58, "values_are": "means over the cells", "cells_without_a_result": 0, "barrier_standard_error_eV": 0.19, "barrier_standard_error_is": "from the 0.27 eV by which such a contact's cells usually scatter", "chemical_potentials_against_the_elements_eV": {"Al": -2.6, "Ga": -0.65, "N": -0.65, "Au": -0.08, "Cu": -0.03}, "cells": [{"contact_face": "(100)", "contact_strains_percent": [3.2, -0.7], "area_angstrom2": 42.8, "formula": "Al20Au13Cu35Ga25N45", "electron_barrier_eV": 1.7, "hole_barrier_eV": 2.48, "interface_energy_J_per_m2": 1.5, "rough_electron_barrier_at_the_opposite_face_eV": 2.56, "k_mesh": [6, 4, 1], "largest_force_eV_per_angstrom": 0.091, "relaxation_settled": true, "thickest_mixed_layer_angstrom": 0.0, "contact_atoms": 48, "contact_atoms_over_3.6_angstrom_from_the_semiconductors": 36, "structure_from_the_learned_potential": {"lattice_angstrom": [[-0.0, 5.448, 0.0], [-7.864, -2.724, 0.0], [0.101, -0.59, 38.211]], "species": ["Cu", "Cu", "Cu", "Au", "Au", "Au", "Cu", "Cu", "Cu", "Cu", "Cu", "Cu", "N", "N", "N", "N", "N", "Ga", "Ga", "Ga", "Ga", "Ga", "N", "N", "N", "N", "N", "Al", "Al", "Al", "Al", "Al", "N", "N", "N", "N", "N", "Ga", "Ga", "Ga", "Ga", "Ga", "N", "N", "N", "N", "N", "Al", "Al", "Al", "Al", "Al", "N", "N", "N", "N", "N", "Ga", "Ga", "Ga", "Ga", "Ga", "N", "N", "N", "N", "N", "Al", "Al", "Al", "Al", "Al", "N", "N", "N", "N", "N", "Ga", "Ga", "Ga", "Ga", "Ga", "N", "N", "N", "N", "N", "Al", "Al", "Al", "Al", "Al", "N", "N", "N", "N", "N", "Ga", "Ga", "Ga", "Ga", "Ga", "Au", "Au", "Au", "Au", "Cu", "Cu", "Cu", "Cu", "Cu", "Cu", "Cu", "Cu", "Cu", "Au", "Cu", "Au", "Cu", "Au", "Cu", "Cu", "Cu", "Cu", "Cu", "Cu", "Cu", "Au", "Cu", "Au", "Cu", "Au", "Cu", "Cu", "Cu", "Cu", "Cu", "Cu"], "cartesian_positions_angstrom": [[-3.671, 4.136, -14.239], [-1.03, 1.413, -14.238], [-6.282, 1.441, -14.21], [-3.654, 1.427, -14.193], [-1.046, 4.151, -14.194], [-6.282, -1.312, -14.178], [-4.882, 2.829, -12.37], [-7.691, -2.619, -12.369], [-7.517, 0.155, -12.316], [-5.05, 0.159, -12.311], [-2.167, 2.659, -12.362], [-2.538, -0.067, -12.361], [-6.291, 0.013, -10.607], [-3.151, -0.006, -10.514], [-1.57, 2.718, -10.511], [-4.72, 2.709, -10.468], [0.001, 5.434, -10.468], [-4.721, -0.928, -9.863], [-7.861, -0.927, -9.863], [-6.291, 1.802, -9.854], [-1.572, 4.525, -9.854], [-3.147, 1.8, -9.854], [-4.725, -0.903, -7.897], [-7.858, -0.903, -7.897], [-6.29, 1.807, -7.885], [-1.576, 4.538, -7.885], [-3.142, 1.813, -7.884], [-4.718, 2.722, -7.329], [0.001, 5.446, -7.329], [-3.146, -0.001, -7.323], [-1.572, 2.724, -7.323], [-6.291, 0.0, -7.315], [-6.292, -0.001, -5.421], [-3.148, -0.001, -5.425], [-4.72, 2.725, -5.429], [-0.001, 0.001, -5.429], [-1.572, 2.723, -5.425], [-7.864, -0.909, -4.76], [-4.718, -0.909, -4.76], [-6.292, 1.818, -4.763], [-1.573, 4.54, -4.764], [-3.147, 1.816, -4.764], [-7.864, -0.908, -2.798], [-4.718, -0.908, -2.798], [-6.291, 1.816, -2.798], [-1.573, 4.54, -2.798], [-3.145, 1.816, -2.798], [-6.291, -0.0, -2.226], [-3.145, -0.0, -2.226], [-4.718, 2.724, -2.226], [0.0, 0.0, -2.226], [-1.573, 2.724, -2.226], [-6.291, -0.0, -0.334], [-3.145, -0.0, -0.334], [-4.718, 2.724, -0.334], [0.0, 0.0, -0.334], [-1.573, 2.724, -0.334], [-7.864, -0.908, 0.334], [-4.718, -0.908, 0.334], [-6.291, 1.816, 0.334], [-1.573, 4.54, 0.334], [-3.145, 1.816, 0.334], [-7.864, -0.908, 2.3], [-4.718, -0.908, 2.3], [-6.291, 1.816, 2.3], [-1.573, 4.54, 2.3], [-3.145, 1.816, 2.3], [-6.291, -0.0, 2.872], [-3.145, -0.0, 2.872], [-4.718, 2.724, 2.872], [0.0, 0.0, 2.872], [-1.573, 2.724, 2.872], [-6.292, 0.003, 4.77], [-3.147, -0.0, 4.774], [-4.72, 2.726, 4.774], [-0.001, 0.002, 4.772], [-1.571, 2.724, 4.773], [-7.861, -0.906, 5.427], [-4.722, -0.905, 5.425], [-6.294, 1.817, 5.426], [-1.572, 4.541, 5.424], [-3.145, 1.818, 5.421], [-7.856, -0.904, 7.402], [-4.723, -0.902, 7.402], [-3.144, 1.816, 7.396], [-1.57, 4.538, 7.401], [-6.295, 1.818, 7.401], [-3.144, -0.003, 7.942], [-4.722, 2.726, 7.94], [-1.566, 2.718, 7.948], [-7.864, -2.716, 7.957], [-6.292, 0.009, 7.97], [-4.725, 2.723, 9.841], [-3.142, -0.012, 9.854], [-1.565, 2.703, 9.86], [-0.01, 0.015, 9.869], [-6.288, 0.025, 9.901], [-3.153, 1.817, 10.496], [-1.571, 4.526, 10.514], [-4.718, -0.916, 10.536], [-6.298, 1.857, 10.565], [-7.851, -0.9, 10.598], [-6.3, -1.903, 12.816], [-3.561, 3.577, 12.839], [-0.828, 3.567, 12.864], [-3.568, 0.852, 12.898], [-0.975, 0.835, 13.006], [-6.157, 0.834, 13.015], [-4.907, 2.194, 14.783], [-4.906, -0.523, 14.781], [-7.489, -0.54, 14.785], [-2.223, 2.191, 14.784], [-2.213, -0.518, 14.79], [-7.488, 2.199, 14.796], [-6.18, 0.831, 16.63], [-6.179, -1.893, 16.643], [-3.559, 3.557, 16.621], [-3.56, 0.833, 16.621], [-0.938, 0.832, 16.634], [-0.936, 3.552, 16.64], [-7.491, -0.531, 18.485], [-4.868, -0.527, 18.48], [-4.867, 2.19, 18.481], [-2.253, 2.192, 18.48], [-2.252, -0.53, 18.479], [-7.493, 2.193, 18.484], [-6.181, 0.832, 20.325], [-6.179, -1.891, 20.323], [-3.561, 3.556, 20.325], [-3.56, 0.83, 20.326], [-0.938, 0.831, 20.326], [-0.938, 3.555, 20.325], [-7.486, -0.527, 22.172], [-4.878, -0.526, 22.174], [-4.875, 2.194, 22.166], [-2.249, 2.19, 22.163], [-2.251, -0.535, 22.164], [-7.489, 2.195, 22.166]]}, "structure_relaxed_in_r2scan": {"lattice_angstrom": [[0.0, 5.448, 0.0], [-7.864, -2.724, 0.0], [0.103, -0.592, 38.202]], "species": ["Cu", "Cu", "Cu", "Au", "Au", "Au", "Cu", "Cu", "Cu", "Cu", "Cu", "Cu", "N", "N", "N", "N", "N", "Ga", "Ga", "Ga", "Ga", "Ga", "N", "N", "N", "N", "N", "Al", "Al", "Al", "Al", "Al", "N", "N", "N", "N", "N", "Ga", "Ga", "Ga", "Ga", "Ga", "N", "N", "N", "N", "N", "Al", "Al", "Al", "Al", "Al", "N", "N", "N", "N", "N", "Ga", "Ga", "Ga", "Ga", "Ga", "N", "N", "N", "N", "N", "Al", "Al", "Al", "Al", "Al", "N", "N", "N", "N", "N", "Ga", "Ga", "Ga", "Ga", "Ga", "N", "N", "N", "N", "N", "Al", "Al", "Al", "Al", "Al", "N", "N", "N", "N", "N", "Ga", "Ga", "Ga", "Ga", "Ga", "Au", "Au", "Au", "Au", "Cu", "Cu", "Cu", "Cu", "Cu", "Cu", "Cu", "Cu", "Cu", "Au", "Cu", "Au", "Cu", "Au", "Cu", "Cu", "Cu", "Cu", "Cu", "Cu", "Cu", "Au", "Cu", "Au", "Cu", "Au", "Cu", "Cu", "Cu", "Cu", "Cu", "Cu"], "cartesian_positions_angstrom": [[-3.666, 4.141, -14.189], [-1.033, 1.42, -14.195], [-6.28, 1.452, -14.177], [-3.654, 1.432, -14.18], [-1.045, 4.156, -14.184], [-6.281, -1.302, -14.172], [-4.894, 2.837, -12.365], [-7.676, -2.612, -12.366], [-7.51, 0.153, -12.314], [-5.048, 0.152, -12.306], [-2.182, 2.694, -12.345], [-2.513, -0.042, -12.344], [-6.291, 0.019, -10.593], [-3.151, -0.002, -10.503], [-1.571, 2.721, -10.498], [-4.722, 2.715, -10.463], [0.002, 5.44, -10.465], [-4.723, -0.924, -9.862], [-7.861, -0.923, -9.864], [-6.292, 1.807, -9.855], [-1.572, 4.528, -9.853], [-3.149, 1.804, -9.853], [-4.724, -0.904, -7.894], [-7.857, -0.904, -7.895], [-6.292, 1.809, -7.882], [-1.575, 4.538, -7.882], [-3.144, 1.814, -7.882], [-4.719, 2.722, -7.322], [0.0, 5.447, -7.322], [-3.147, -0.0, -7.317], [-1.572, 2.723, -7.318], [-6.291, 0.001, -7.31], [-6.291, -0.001, -5.418], [-3.147, -0.002, -5.422], [-4.718, 2.725, -5.425], [-0.0, 0.001, -5.425], [-1.571, 2.723, -5.422], [-7.864, -0.909, -4.76], [-4.718, -0.909, -4.76], [-6.291, 1.817, -4.763], [-1.572, 4.54, -4.763], [-3.146, 1.816, -4.764], [-7.864, -0.908, -2.798], [-4.718, -0.908, -2.798], [-6.291, 1.816, -2.798], [-1.573, 4.54, -2.798], [-3.145, 1.816, -2.798], [-6.291, 0.0, -2.226], [-3.145, 0.0, -2.226], [-4.718, 2.724, -2.226], [0.0, 0.0, -2.226], [-1.573, 2.724, -2.226], [-6.291, 0.0, -0.334], [-3.145, 0.0, -0.334], [-4.718, 2.724, -0.334], [0.0, 0.0, -0.334], [-1.573, 2.724, -0.334], [-7.864, -0.908, 0.334], [-4.718, -0.908, 0.334], [-6.291, 1.816, 0.334], [-1.573, 4.54, 0.334], [-3.145, 1.816, 0.334], [-7.864, -0.908, 2.3], [-4.718, -0.908, 2.3], [-6.291, 1.816, 2.3], [-1.573, 4.54, 2.3], [-3.145, 1.816, 2.3], [-6.291, 0.0, 2.872], [-3.145, 0.0, 2.872], [-4.718, 2.724, 2.872], [0.0, 0.0, 2.872], [-1.573, 2.724, 2.872], [-6.293, -0.003, 4.768], [-3.147, -0.006, 4.771], [-4.721, 2.72, 4.772], [-0.002, -0.003, 4.771], [-1.572, 2.718, 4.77], [-7.862, -0.912, 5.428], [-4.724, -0.911, 5.426], [-6.295, 1.81, 5.427], [-1.573, 4.534, 5.424], [-3.146, 1.811, 5.421], [-7.86, -0.916, 7.398], [-4.728, -0.914, 7.397], [-3.148, 1.803, 7.389], [-1.574, 4.526, 7.394], [-6.3, 1.805, 7.396], [-3.148, -0.016, 7.948], [-4.725, 2.712, 7.945], [-1.572, 2.706, 7.957], [-7.869, -2.729, 7.964], [-6.296, -0.003, 7.981], [-4.729, 2.702, 9.834], [-3.144, -0.037, 9.848], [-1.578, 2.679, 9.856], [-0.017, -0.004, 9.864], [-6.294, 0.008, 9.905], [-3.163, 1.79, 10.522], [-1.574, 4.502, 10.535], [-4.721, -0.936, 10.544], [-6.304, 1.847, 10.585], [-7.862, -0.919, 10.614], [-6.296, -1.882, 12.798], [-3.557, 3.619, 12.809], [-0.824, 3.597, 12.875], [-3.551, 0.89, 12.928], [-0.959, 0.86, 12.986], [-6.149, 0.857, 13.005], [-4.898, 2.226, 14.794], [-4.9, -0.509, 14.779], [-7.482, -0.521, 14.785], [-2.216, 2.219, 14.796], [-2.207, -0.504, 14.796], [-7.475, 2.216, 14.807], [-6.176, 0.848, 16.625], [-6.175, -1.873, 16.645], [-3.554, 3.573, 16.618], [-3.558, 0.844, 16.618], [-0.933, 0.845, 16.631], [-0.93, 3.566, 16.643], [-7.485, -0.52, 18.489], [-4.865, -0.515, 18.479], [-4.864, 2.199, 18.478], [-2.249, 2.197, 18.478], [-2.247, -0.513, 18.477], [-7.487, 2.205, 18.485], [-6.179, 0.843, 20.341], [-6.172, -1.883, 20.328], [-3.556, 3.562, 20.334], [-3.56, 0.838, 20.329], [-0.935, 0.838, 20.338], [-0.939, 3.561, 20.325], [-7.484, -0.522, 22.176], [-4.87, -0.524, 22.177], [-4.868, 2.202, 22.176], [-2.244, 2.198, 22.169], [-2.25, -0.528, 22.169], [-7.49, 2.202, 22.17]]}}, {"contact_face": "(111)", "contact_strains_percent": [3.2, 3.2], "area_angstrom2": 25.7, "formula": "Al12Au7Cu21Ga15N27", "electron_barrier_eV": 1.71, "hole_barrier_eV": 2.47, "interface_energy_J_per_m2": 1.64, "rough_electron_barrier_at_the_opposite_face_eV": 2.32, "k_mesh": [6, 6, 1], "largest_force_eV_per_angstrom": 0.103, "relaxation_settled": true, "thickest_mixed_layer_angstrom": 0.0, "contact_atoms": 28, "contact_atoms_over_3.6_angstrom_from_the_semiconductors": 20, "structure_from_the_learned_potential": {"lattice_angstrom": [[-0.0, 5.448, 0.0], [-4.718, -2.724, 0.0], [-0.193, -1.722, 37.989]], "species": ["Cu", "Cu", "Cu", "Au", "Cu", "Cu", "Cu", "Cu", "N", "N", "N", "Ga", "Ga", "Ga", "N", "N", "N", "Al", "Al", "Al", "N", "N", "N", "Ga", "Ga", "Ga", "N", "N", "N", "Al", "Al", "Al", "N", "N", "N", "Ga", "Ga", "Ga", "N", "N", "N", "Al", "Al", "Al", "N", "N", "N", "Ga", "Ga", "Ga", "N", "N", "N", "Al", "Al", "Al", "N", "N", "N", "Ga", "Ga", "Ga", "Au", "Cu", "Cu", "Au", "Au", "Cu", "Cu", "Cu", "Cu", "Cu", "Cu", "Au", "Cu", "Cu", "Cu", "Au", "Cu", "Cu", "Cu", "Au"], "cartesian_positions_angstrom": [[-3.118, 0.913, -14.384], [-0.658, 2.225, -14.38], [-0.749, 4.863, -14.374], [-3.089, 3.581, -14.413], [-4.618, 0.848, -12.378], [-2.443, -0.33, -12.382], [0.004, 0.622, -12.378], [-2.065, 2.332, -12.374], [-3.153, 0.005, -10.545], [-1.565, 2.718, -10.511], [-0.002, 5.44, -10.512], [-1.574, 4.535, -9.859], [-3.144, 1.812, -9.855], [-4.712, -0.912, -9.855], [-1.574, 4.539, -7.894], [0.003, 1.817, -7.89], [-3.146, 1.812, -7.89], [-0.0, -0.0, -7.322], [-1.573, 2.722, -7.322], [-3.144, -0.001, -7.318], [-3.146, -0.0, -5.423], [-0.001, -0.0, -5.426], [-1.574, 2.724, -5.426], [-4.719, -0.908, -4.761], [-1.573, 4.54, -4.761], [-3.146, 1.817, -4.761], [-4.718, -0.908, -2.798], [-1.573, 4.54, -2.798], [-3.145, 1.816, -2.798], [-3.145, 0.0, -2.226], [0.0, 0.0, -2.226], [-1.573, 2.724, -2.226], [-3.145, 0.0, -0.334], [0.0, 0.0, -0.334], [-1.573, 2.724, -0.334], [-4.718, -0.908, 0.334], [-1.573, 4.54, 0.334], [-3.145, 1.816, 0.334], [-4.718, -0.908, 2.3], [-1.573, 4.54, 2.3], [-3.145, 1.816, 2.3], [-3.145, 0.0, 2.872], [0.0, 0.0, 2.872], [-1.573, 2.724, 2.872], [-3.148, 0.001, 4.77], [-0.001, 0.002, 4.771], [-1.573, 2.724, 4.774], [-4.717, -0.907, 5.43], [-1.575, 4.543, 5.422], [-3.148, 1.817, 5.423], [-3.148, 1.816, 7.396], [-1.574, -0.904, 7.394], [-4.713, -0.909, 7.413], [-1.578, 2.73, 7.942], [-0.003, 5.439, 7.957], [-3.137, 0.008, 7.96], [-1.582, 2.734, 9.838], [-0.011, 5.432, 9.874], [-3.134, 0.015, 9.882], [-0.008, 1.821, 10.459], [-1.582, 4.529, 10.586], [-3.144, 1.832, 10.574], [-2.533, 3.136, 12.826], [-2.515, 0.463, 12.955], [-0.129, 4.518, 12.956], [-0.144, 1.818, 12.997], [-1.686, -0.851, 15.141], [-4.064, 0.479, 15.142], [-4.072, -2.22, 15.179], [-1.68, 1.847, 15.177], [-3.266, -0.869, 17.258], [-0.914, 3.223, 17.26], [-0.914, 0.49, 17.266], [-3.271, 1.851, 17.274], [-0.133, 4.58, 19.377], [-2.484, 0.484, 19.379], [-2.482, 3.221, 19.375], [-0.126, 1.856, 19.366], [-1.701, 1.844, 21.477], [-4.055, -2.223, 21.478], [-4.067, 0.493, 21.477], [-1.697, -0.874, 21.504]]}, "structure_relaxed_in_r2scan": {"lattice_angstrom": [[0.0, 5.448, 0.0], [-4.718, -2.724, 0.0], [-0.204, -1.727, 37.957]], "species": ["Cu", "Cu", "Cu", "Au", "Cu", "Cu", "Cu", "Cu", "N", "N", "N", "Ga", "Ga", "Ga", "N", "N", "N", "Al", "Al", "Al", "N", "N", "N", "Ga", "Ga", "Ga", "N", "N", "N", "Al", "Al", "Al", "N", "N", "N", "Ga", "Ga", "Ga", "N", "N", "N", "Al", "Al", "Al", "N", "N", "N", "Ga", "Ga", "Ga", "N", "N", "N", "Al", "Al", "Al", "N", "N", "N", "Ga", "Ga", "Ga", "Au", "Cu", "Cu", "Au", "Au", "Cu", "Cu", "Cu", "Cu", "Cu", "Cu", "Au", "Cu", "Cu", "Cu", "Au", "Cu", "Cu", "Cu", "Au"], "cartesian_positions_angstrom": [[-3.107, 0.911, -14.379], [-0.659, 2.219, -14.372], [-0.751, 4.843, -14.365], [-3.101, 3.574, -14.399], [-4.594, 0.847, -12.375], [-2.456, -0.349, -12.373], [0.009, 0.614, -12.367], [-2.056, 2.38, -12.36], [-3.158, 0.011, -10.542], [-1.568, 2.725, -10.496], [-0.006, 5.444, -10.506], [-1.579, 4.543, -9.858], [-3.146, 1.816, -9.856], [-4.716, -0.909, -9.856], [-1.576, 4.542, -7.89], [0.002, 1.818, -7.887], [-3.148, 1.814, -7.888], [-0.001, 0.001, -7.318], [-1.574, 2.724, -7.32], [-3.146, 0.0, -7.313], [-3.146, 0.0, -5.42], [-0.001, 0.0, -5.423], [-1.573, 2.724, -5.424], [-4.719, -0.908, -4.762], [-1.573, 4.54, -4.762], [-3.146, 1.817, -4.762], [-4.718, -0.908, -2.798], [-1.573, 4.54, -2.798], [-3.145, 1.816, -2.798], [-3.145, 0.0, -2.226], [0.0, 0.0, -2.226], [-1.573, 2.724, -2.226], [-3.145, 0.0, -0.334], [0.0, 0.0, -0.334], [-1.573, 2.724, -0.334], [-4.718, -0.908, 0.334], [-1.573, 4.54, 0.334], [-3.145, 1.816, 0.334], [-4.718, -0.908, 2.3], [-1.573, 4.54, 2.3], [-3.145, 1.816, 2.3], [-3.145, 0.0, 2.872], [0.0, 0.0, 2.872], [-1.573, 2.724, 2.872], [-3.145, -0.002, 4.768], [0.002, -0.0, 4.768], [-1.57, 2.721, 4.772], [-4.713, -0.911, 5.429], [-1.571, 4.54, 5.421], [-3.146, 1.813, 5.422], [-3.144, 1.811, 7.388], [-1.569, -0.908, 7.386], [-4.708, -0.915, 7.403], [-1.572, 2.723, 7.943], [0.002, 5.434, 7.964], [-3.132, 0.001, 7.966], [-1.564, 2.718, 9.827], [0.002, 5.423, 9.874], [-3.123, 0.004, 9.879], [0.007, 1.809, 10.495], [-1.568, 4.513, 10.594], [-3.126, 1.821, 10.583], [-2.533, 3.182, 12.803], [-2.529, 0.496, 12.975], [-0.137, 4.555, 12.966], [-0.158, 1.843, 13.03], [-1.692, -0.834, 15.15], [-4.077, 0.485, 15.17], [-4.077, -2.203, 15.189], [-1.688, 1.86, 15.193], [-3.279, -0.868, 17.252], [-0.923, 3.221, 17.251], [-0.922, 0.494, 17.261], [-3.285, 1.851, 17.268], [-0.134, 4.582, 19.377], [-2.489, 0.49, 19.377], [-2.492, 3.218, 19.373], [-0.133, 1.862, 19.358], [-1.713, 1.836, 21.461], [-4.066, -2.226, 21.458], [-4.075, 0.486, 21.459], [-1.704, -0.883, 21.486]]}}], "run_times": ["structure search with the learned potential PET-MAD, 2 runs (82 to 138 atoms): 330 to 585 s each on 16 vCPUs (Intel Xeon).", "r²SCAN relaxation of a contact's cell in our DFT code, 2 runs (82 to 138 atoms): 101 to 160 s each on 16 vCPUs (AMD EPYC).", "r²SCAN single point of a contact's cell in our DFT code, 2 runs (82 to 138 atoms): 66 to 383 s each on 16 vCPUs (AMD EPYC, Intel Xeon).", "r²SCAN single point of the bulk semiconductor in our DFT code (4 atoms): 4 s on 16 vCPUs (AMD EPYC).", "r²SCAN single points of the bulk references in our DFT code, 4 runs (1 to 4 atoms): 3 to 6 s each on 8 vCPUs (AMD EPYC, Intel Xeon).", "r²SCAN single points of the bulk references in our DFT code, 3 runs (1 to 4 atoms): 4 to 7 s each on 16 vCPUs (AMD EPYC)."]}